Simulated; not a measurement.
{"material": "TaCr₂ on c-BN(001)", "family": "contacts to nitride semiconductors", "design": {"semiconductor": "c-BN", "face": "(001)", "contact": "TaCr2"}, "name": "TaCr₂ on c-BN(001)", "semiconductor": "c-BN", "semiconductor_face": "(001)", "contact": "TaCr2", "contact_structure": "relaxed from COD 1527318", "contact_space_group": "P6_3/mmc", "spin": "none, so any magnetic order is left out", "terminating_element": null, "segregated_element": null, "method": "Periodic cells of alternating semiconductor and contact, each with two interfaces and its own orientation of the contact, which takes the strain. The learned potential PET-MAD chose each cell's endings and arrangement. Our DFT code then relaxed all but the semiconductor's middle in r²SCAN (PAW, 480 eV). A barrier joins r²SCAN's Fermi level to the bulk's HSE06 band edges through the electrostatic potential in that middle, with spin–orbit coupling in the valence edge. It and the interface energy are means of the cell's two interfaces. The interface energy is against the bulk semiconductor and the strained contact, whose strain energy is the learned potential's, at the chemical potentials given, which are in the middle of any range that is left free, and against the pure element for any added atoms. That with no reservoir has each cell at the potentials that favour it least, of those that the two crystals allow. A relaxation has settled once its forces are under 0.12 eV/Å and the next step promises under 0.03 eV, or once they are under 0.35 eV/Å and two steps have gained under 0.03 eV.", "check_against_measurements": {"summary": "This method failed its comparison with measurements on such contacts. Against published electron barriers of 13 contacts on GaN and AlN, it was 1.16 eV off (root mean square), though studies of n-type and p-type layers differ by more than that among themselves. Within one study, the difference between two contacts was 1.00 eV off, which is worse than the 0.42 eV of predicting none. AlGaN₂, BN, most compounds and interface energies are unchecked. That comparison came before the search was made to favour stoichiometric faces, and a rerun of most of its cases was still worse than predicting none. The calculated gaps of GaN and AlN are 3.15 and 5.61 eV, against a measured 3.43 (Liu et al., MRS Proceedings) and 6.02 (Physical Review B 82, 075208, 2010). So these values are this method's, and aren't known to be a real contact's.", "properties": {}}, "notes": ["with one cell, the barrier is that of the arrangement found, and another search could give a different one", "every interface is clean and at 0 K; the search lets the outer 3 to 4 Å of each crystal mix, which for a reactive metal can take up most or all of the contact, as that may be only 11 Å thick", "the search is short and can miss the lowest arrangement, and the barriers have no image lowering or band bending", "the k-mesh is shifted to leave out the zone's centre, so states at a band's very edge aren't sampled; a negative barrier means that the Fermi level lies in the band, and its size is rough", "VASP supplied the band edges' small steps from the k-mesh to the true extrema, and the spin–orbit shift", "in choosing the cells, any more or less N than a stoichiometric face has was priced at whichever end of the semiconductor's range of chemical potentials favours it least"], "electron_barrier_eV": 3.08, "hole_barrier_eV": 2.7, "hse06_band_gap_eV": 5.78, "interface_energy_J_per_m2": 4.08, "interface_energy_with_no_reservoir_J_per_m2": 4.11, "values_are": "means over the cells", "cells_without_a_result": 0, "barrier_standard_error_eV": 0.27, "barrier_standard_error_is": "from the 0.27 eV by which such a contact's cells usually scatter", "chemical_potentials_against_the_elements_eV": {"B": -1.32, "N": -1.32, "Ta": -0.16, "Cr": -0.08}, "cells": [{"contact_face": "(10-10)", "contact_strains_percent": [5.0, -4.1], "area_angstrom2": 39.2, "formula": "B60Cr22N60Ta12", "electron_barrier_eV": 3.08, "hole_barrier_eV": 2.7, "interface_energy_J_per_m2": 4.08, "k_mesh": [6, 4, 1], "largest_force_eV_per_angstrom": 0.303, "relaxation_settled": true, "thickest_mixed_layer_angstrom": 0.0, "contact_atoms": 34, "contact_atoms_over_3.6_angstrom_from_the_semiconductors": 16, "structure_from_the_learned_potential": {"lattice_angstrom": [[5.11, 0.0, 0.0], [0.0, 7.665, 0.0], [2.145, -2.554, 30.712]], "species": ["Cr", "Cr", "Ta", "Ta", "Cr", "Cr", "Ta", "Ta", "Cr", "Cr", "N", "N", "N", "B", "B", "B", "B", "B", "B", "N", "N", "N", "N", "N", "N", "B", "B", "B", "B", "B", "B", "N", "N", "N", "N", "N", "N", "B", "B", "B", "B", "B", "B", "N", "N", "N", "N", "N", "N", "B", "B", "B", "B", "B", "B", "N", "N", "N", "N", "N", "N", "B", "B", "B", "B", "B", "B", "N", "N", "N", "N", "N", "N", "B", "B", "B", "B", "B", "B", "N", "N", "N", "N", "N", "N", "B", "B", "B", "B", "B", "B", "N", "N", "N", "N", "N", "N", "B", "B", "B", "B", "B", "B", "N", "N", "N", "N", "N", "N", "B", "B", "B", "B", "B", "B", "N", "N", "N", "N", "N", "N", "B", "B", "B", "B", "B", "B", "N", "N", "N", "Cr", "Cr", "Ta", "Cr", "Ta", "Cr", "Ta", "Ta", "Cr", "Cr", "Cr", "Cr", "Cr", "Cr", "Ta", "Ta", "Cr", "Cr", "Ta", "Ta", "Cr", "Cr", "Cr", "Cr"], "cartesian_positions_angstrom": [[3.944, 0.182, -11.6], [1.377, 0.192, -11.548], [0.068, 5.461, -10.864], [0.176, 2.54, -10.78], [2.622, 4.036, -10.791], [0.139, 0.115, -9.611], [2.628, 6.4, -9.508], [2.847, 1.61, -9.402], [3.822, 4.172, -8.788], [1.306, 3.874, -8.735], [4.816, 2.607, -8.626], [1.366, 0.038, -8.152], [3.814, 0.039, -8.147], [0.02, 7.669, -7.272], [2.571, 0.025, -7.231], [2.622, 5.072, -7.195], [0.248, 2.569, -7.198], [5.038, 5.038, -7.192], [2.243, 2.624, -7.137], [0.009, 6.362, -6.383], [0.027, 1.284, -6.342], [2.56, 6.373, -6.334], [2.549, 1.319, -6.324], [5.104, 3.817, -6.268], [2.543, 3.845, -6.262], [3.837, 1.304, -5.436], [1.278, 6.375, -5.428], [3.84, 6.386, -5.431], [1.276, 1.273, -5.395], [3.832, 3.822, -5.375], [1.265, 3.847, -5.347], [3.838, 0.006, -4.541], [1.279, 7.658, -4.525], [3.833, 5.122, -4.517], [3.833, 2.545, -4.508], [1.272, 5.123, -4.498], [1.277, 2.547, -4.494], [2.558, -0.001, -3.61], [2.557, 2.553, -3.596], [2.557, 5.113, -3.6], [5.111, 0.0, -3.61], [5.109, 2.554, -3.597], [5.105, 5.114, -3.6], [2.555, 1.278, -2.71], [2.555, 3.832, -2.71], [2.555, 6.387, -2.71], [5.11, 1.278, -2.71], [5.11, 3.832, -2.71], [5.11, 6.387, -2.71], [3.832, 6.387, -1.807], [3.832, 1.278, -1.807], [3.832, 3.832, -1.807], [1.278, 6.387, -1.807], [1.278, 1.278, -1.807], [1.278, 3.832, -1.807], [3.832, 7.665, -0.903], [3.832, 2.555, -0.903], [3.832, 5.11, -0.903], [1.278, 7.665, -0.903], [1.278, 2.555, -0.903], [1.278, 5.11, -0.903], [0.0, 5.11, 0.0], [0.0, 0.0, 0.0], [0.0, 2.555, 0.0], [2.555, 5.11, 0.0], [2.555, 0.0, 0.0], [2.555, 2.555, 0.0], [0.0, 6.387, 0.903], [0.0, 1.278, 0.903], [0.0, 3.832, 0.903], [2.555, 6.387, 0.903], [2.555, 1.278, 0.903], [2.555, 3.832, 0.903], [1.278, 3.832, 1.807], [1.278, 6.387, 1.807], [1.278, 1.278, 1.807], [3.832, 3.832, 1.807], [3.832, 6.387, 1.807], [3.832, 1.278, 1.807], [1.278, 5.11, 2.71], [1.278, 7.665, 2.71], [1.278, 2.555, 2.71], [3.832, 5.11, 2.71], [3.832, 7.665, 2.71], [3.832, 2.555, 2.71], [2.557, 2.557, 3.6], [2.555, 5.106, 3.604], [2.556, 0.0, 3.606], [-0.0, 2.556, 3.604], [0.001, 5.108, 3.602], [0.001, 0.004, 3.604], [2.556, 6.384, 4.503], [-0.001, 6.387, 4.503], [0.0, 3.83, 4.508], [2.558, 1.286, 4.507], [2.556, 3.825, 4.509], [5.116, 1.283, 4.512], [1.279, 6.383, 5.39], [3.833, 6.383, 5.391], [1.278, 3.83, 5.398], [3.835, 3.827, 5.396], [1.283, 1.28, 5.397], [3.836, 1.278, 5.4], [1.273, -0.002, 6.288], [3.846, 5.101, 6.29], [1.282, 5.102, 6.302], [3.828, -0.003, 6.298], [1.271, 2.558, 6.313], [3.828, 2.558, 6.319], [2.54, -0.004, 7.169], [2.583, 5.101, 7.174], [0.004, 7.66, 7.17], [5.105, 5.107, 7.186], [2.544, 2.569, 7.205], [-0.0, 2.562, 7.207], [2.567, 6.379, 8.076], [0.015, 6.4, 8.081], [2.516, 1.258, 8.102], [5.094, 1.256, 8.112], [2.569, 3.857, 8.142], [0.012, 3.838, 8.15], [1.249, 1.282, 8.901], [3.856, 6.485, 8.934], [1.294, 6.105, 8.932], [1.298, 4.172, 8.999], [3.86, 3.745, 9.058], [3.791, 1.24, 9.055], [3.764, 2.506, 9.898], [3.724, 7.592, 9.942], [1.258, 1.418, 10.298], [0.932, 5.244, 10.809], [3.876, 5.542, 10.863], [2.277, 2.952, 11.334], [4.744, 1.446, 11.416], [2.186, 7.62, 11.44], [2.307, 5.285, 12.835], [4.837, 3.825, 12.85], [4.831, 6.776, 12.947], [3.543, 1.467, 13.43], [0.961, 1.482, 13.498], [2.265, 3.382, 14.194], [2.262, 7.221, 14.241], [3.564, 5.295, 14.969], [0.974, 5.289, 14.961], [4.814, 2.926, 15.634], [4.818, 7.679, 15.67], [2.264, 1.482, 15.608], [4.813, 5.307, 17.06], [2.257, 3.828, 17.034], [2.265, 6.775, 17.052], [3.524, 1.461, 17.746], [1.001, 1.46, 17.758], [4.799, 3.364, 18.45], [4.83, 7.236, 18.495]]}, "structure_relaxed_in_r2scan": {"lattice_angstrom": [[5.11, 0.0, 0.0], [0.0, 7.665, 0.0], [2.114, -2.448, 30.622]], "species": ["Cr", "Cr", "Ta", "Ta", "Cr", "Cr", "Ta", "Ta", "Cr", "Cr", "N", "N", "N", "B", "B", "B", "B", "B", "B", "N", "N", "N", "N", "N", "N", "B", "B", "B", "B", "B", "B", "N", "N", "N", "N", "N", "N", "B", "B", "B", "B", "B", "B", "N", "N", "N", "N", "N", "N", "B", "B", "B", "B", "B", "B", "N", "N", "N", "N", "N", "N", "B", "B", "B", "B", "B", "B", "N", "N", "N", "N", "N", "N", "B", "B", "B", "B", "B", "B", "N", "N", "N", "N", "N", "N", "B", "B", "B", "B", "B", "B", "N", "N", "N", "N", "N", "N", "B", "B", "B", "B", "B", "B", "N", "N", "N", "N", "N", "N", "B", "B", "B", "B", "B", "B", "N", "N", "N", "N", "N", "N", "B", "B", "B", "B", "B", "B", "N", "N", "N", "Cr", "Cr", "Ta", "Cr", "Ta", "Cr", "Ta", "Ta", "Cr", "Cr", "Cr", "Cr", "Cr", "Cr", "Ta", "Ta", "Cr", "Cr", "Ta", "Ta", "Cr", "Cr", "Cr", "Cr"], "cartesian_positions_angstrom": [[3.916, 0.098, -11.595], [1.353, 0.105, -11.514], [0.087, 5.365, -10.75], [0.173, 2.456, -10.723], [2.67, 3.965, -10.682], [0.158, 0.036, -9.61], [2.653, 6.356, -9.448], [2.826, 1.561, -9.426], [3.706, 4.062, -8.732], [1.257, 3.94, -8.766], [4.845, 2.606, -8.608], [1.348, 0.029, -8.145], [3.817, 0.027, -8.134], [0.02, 7.664, -7.261], [2.566, 0.029, -7.219], [2.324, 5.091, -7.209], [0.283, 2.55, -7.203], [5.341, 5.046, -7.207], [2.229, 2.624, -7.167], [0.015, 6.36, -6.384], [0.033, 1.273, -6.337], [2.535, 6.39, -6.336], [2.551, 1.316, -6.326], [5.108, 3.814, -6.282], [2.556, 3.841, -6.301], [3.84, 1.302, -5.446], [1.275, 6.391, -5.427], [3.834, 6.362, -5.465], [1.284, 1.266, -5.404], [3.835, 3.834, -5.411], [1.266, 3.84, -5.366], [3.838, -0.007, -4.547], [1.278, 7.659, -4.516], [3.83, 5.116, -4.516], [3.836, 2.556, -4.513], [1.278, 5.12, -4.501], [1.279, 2.552, -4.498], [2.56, -0.003, -3.624], [2.56, 2.551, -3.608], [2.556, 5.114, -3.608], [5.108, -0.002, -3.623], [5.109, 2.552, -3.607], [5.108, 5.115, -3.612], [2.555, 1.278, -2.71], [2.555, 3.832, -2.71], [2.555, 6.387, -2.71], [5.11, 1.278, -2.71], [5.11, 3.832, -2.71], [5.11, 6.387, -2.71], [3.832, 6.387, -1.807], [3.832, 1.278, -1.807], [3.832, 3.832, -1.807], [1.278, 6.387, -1.807], [1.278, 1.278, -1.807], [1.278, 3.832, -1.807], [3.832, 7.665, -0.903], [3.832, 2.555, -0.903], [3.832, 5.11, -0.903], [1.278, 7.665, -0.903], [1.278, 2.555, -0.903], [1.278, 5.11, -0.903], [0.0, 5.11, 0.0], [0.0, 0.0, 0.0], [0.0, 2.555, 0.0], [2.555, 5.11, 0.0], [2.555, 0.0, 0.0], [2.555, 2.555, 0.0], [0.0, 6.387, 0.903], [0.0, 1.278, 0.903], [0.0, 3.832, 0.903], [2.555, 6.387, 0.903], [2.555, 1.278, 0.903], [2.555, 3.832, 0.903], [1.278, 3.832, 1.807], [1.278, 6.387, 1.807], [1.278, 1.278, 1.807], [3.832, 3.832, 1.807], [3.832, 6.387, 1.807], [3.832, 1.278, 1.807], [1.278, 5.11, 2.71], [1.278, 7.665, 2.71], [1.278, 2.555, 2.71], [3.832, 5.11, 2.71], [3.832, 7.665, 2.71], [3.832, 2.555, 2.71], [2.556, 2.562, 3.616], [2.556, 5.106, 3.612], [2.555, -0.0, 3.613], [-0.0, 2.555, 3.613], [-0.001, 5.108, 3.61], [0.0, 0.003, 3.612], [2.557, 6.384, 4.514], [-0.003, 6.386, 4.509], [-0.002, 3.831, 4.515], [2.558, 1.283, 4.517], [2.555, 3.834, 4.527], [5.105, 1.282, 4.521], [1.275, 6.387, 5.409], [3.835, 6.388, 5.414], [1.272, 3.835, 5.423], [3.837, 3.83, 5.426], [1.278, 1.281, 5.417], [3.829, 1.281, 5.43], [1.272, 0.0, 6.307], [3.838, 5.109, 6.316], [1.28, 5.11, 6.316], [3.83, -0.002, 6.324], [1.271, 2.559, 6.33], [3.828, 2.56, 6.348], [2.538, -0.012, 7.21], [2.572, 5.102, 7.216], [0.007, 7.66, 7.211], [5.108, 5.106, 7.222], [2.541, 2.576, 7.245], [0.001, 2.577, 7.248], [2.562, 6.372, 8.107], [0.019, 6.401, 8.107], [2.517, 1.26, 8.12], [5.086, 1.263, 8.133], [2.569, 3.856, 8.162], [0.011, 3.846, 8.168], [1.244, 1.288, 8.911], [3.857, 6.449, 8.968], [1.299, 6.158, 8.976], [1.3, 4.126, 9.021], [3.864, 3.793, 9.126], [3.776, 1.247, 9.09], [3.767, 2.498, 9.927], [3.712, 7.583, 9.981], [1.233, 1.425, 10.304], [0.827, 5.229, 10.78], [3.877, 5.518, 10.869], [2.211, 2.957, 11.323], [4.763, 1.492, 11.421], [2.166, 7.613, 11.424], [2.252, 5.289, 12.763], [4.779, 3.828, 12.832], [4.792, 6.805, 12.894], [3.5, 1.477, 13.465], [0.932, 1.491, 13.517], [2.222, 3.383, 14.191], [2.223, 7.238, 14.222], [3.514, 5.302, 14.93], [0.937, 5.306, 14.925], [4.772, 2.939, 15.63], [4.778, 7.693, 15.644], [2.218, 1.49, 15.636], [4.772, 5.32, 16.979], [2.219, 3.844, 17.015], [2.228, 6.793, 17.012], [3.5, 1.484, 17.738], [0.966, 1.477, 17.746], [4.769, 3.388, 18.41], [4.788, 7.263, 18.439]]}}], "run_times": ["structure search with the learned potential PET-MAD (154 atoms): 1,070 s on 16 vCPUs (AMD EPYC).", "r²SCAN relaxation in our DFT code (154 atoms): 524 s on 16 vCPUs (AMD EPYC).", "r²SCAN single point in our DFT code (154 atoms): 738 s on 16 vCPUs (AMD EPYC)."]}